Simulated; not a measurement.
{"formula": "Y4BiS2", "space_group": "Cmcm", "property": "electric field gradients and quadrupole couplings", "method": {"name": "r²SCAN+rVV10", "program": "dft", "known_error": "In our tests on 74 crystals, 83 quadrupole couplings of various elements lay typically 10% from the measured ones, and within 25% four times in five, though small ones can be far off."}, "notes": ["The gradients are for atoms at rest. Vzz is the tensor's principal value of largest size. A coupling is the size of eQVzz/h, for the isotope's tabulated quadrupole moment Q (Stone, IAEA, INDC(NDS)-0833, 2021, and for Bi arXiv:2503.19488). A site's number counts its element's sites in the structure's order. The gradients are calculated with harder PAW data than usual, which can change the gradients at elements other than Bi by about a tenth.", "Spin–orbit coupling is left out, which can move the gradients at and beside Bi. In our tests it moved some heavy elements' by next to nothing, and Bi's in Bi₂Se₃ by over half."], "caution": "Some of these results are doubtful; see the notes after them.", "values": {"sites": {"Y1": {"Vzz_1e21_V_per_m2": 6.38, "asymmetry": 0.19}, "Y2": {"Vzz_1e21_V_per_m2": 4.23, "asymmetry": 0.22}, "Y3": {"Vzz_1e21_V_per_m2": -4.83, "asymmetry": 0.1}, "Bi": {"Vzz_1e21_V_per_m2": -33.9, "asymmetry": 0.63, "Vzz_axis": "along a", "isotope": "209Bi", "quadrupole_coupling_size_MHz": 346, "highest_NQR_line_MHz": 55.8}, "S": {"Vzz_1e21_V_per_m2": -1.57, "asymmetry": 0.94, "isotope": "33S", "quadrupole_coupling_size_MHz": 2.64, "highest_NQR_line_MHz": 1.5}}}, "structure": {"cell": {"a": 4.073, "b": 12.892, "c": 13.323}, "sites": [["Y", "4a", 0, 0, 0], ["Y", "4c", 0, 0.4305, 0.25], ["Y", "8f", 0, 0.263, 0.6136], ["Bi", "4c", 0, 0.1108, 0.25], ["S", "8f", 0, 0.3682, 0.059]], "relaxed_in": "r²SCAN+rVV10", "starting_structure": "a calculated one from the Alexandria database"}, "ground_state": {"method": "r²SCAN+rVV10", "program": "dft", "energy_above_hull_meV_per_atom": 4, "magnetic_order": "none"}, "notes_on_the_results": {"notes": ["By Löwdin's projections, Bi's p orbital along the axis of Vzz holds 1.33 electrons, and the two across it 1.27 each on average. These counts move charge from anions to cations, so they compare only between sites with like neighbours, and to about 0.03 electron. In our tests an imbalance of under 0.2 electron followed the gradient poorly.", "At Y1, Y2, Y3 and S, a coarser mesh of k-points may change the gradient by up to a quarter, or by 0.04 × 10²¹ V/m² where it is small.", "Where the asymmetry is near 1, Vzz's sign and axis say little."]}, "run_times": {"this_property": ["r²SCAN+rVV10 single point with electric field gradients, 2 runs (14 atoms, 800 eV cutoff): 39 s (288 k-points) and 44 s (576 k-points) on 16 vCPUs (AMD EPYC).", "r²SCAN+rVV10 single point (14 atoms, 288 k-points): 20 s on 16 vCPUs (AMD EPYC).", "Together these used 27 vCPU-minutes."]}}